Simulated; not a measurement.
{"formula": "CsGa2P5O16", "space_group": "Pc", "property": "relaxed structure and formation energy", "method": {"name": "r²SCAN", "program": "dft", "known_error": "On oxides and halides in our tests, it missed measured formation enthalpies by 0.07 eV per atom and volumes by 1% on average. Its competing phases and elements may have used any of our builds. Put on one zero, their energies agreed within 0.13 meV per atom in nine of ten, but about one magnetic run in fifty ended in another state."}, "notes": ["A learned potential took the relaxation's first steps, and DFT finished it. No distortion of lower symmetry was looked for, except any that an order of spins or orbitals brings, so the crystal may be unstable against one.", "The hull is built from a list of measured and predicted phases of these elements, in the same method. Most of those were relaxed by a learned potential and then loosely by DFT, which in a few left the potential's cell as it was.", "A label such as Ga1 counts that element's sites, in the structure's order.", "The formation energy is relative to bcc Cs, α-Ga, black P (measured enthalpies usually start from red P or else from white P, which lies higher) and O₂ molecules.", "Our list of phases has no other structure of this formula, so none was compared.", "The gap in r²SCAN is typically 20 to 30% too narrow, by our tests."], "structure": {"cell": {"a": 7.474, "b": 9.256, "c": 10.237, "beta": 112.39}, "sites": [["Cs", "2a", 0.0004, 0.1969, 0.0023], ["Ga", "2a", 0.0671, 0.3693, 0.6092], ["Ga", "2a", 0.6244, 0.1385, 0.2156], ["P", "2a", 0.3825, 0.1397, 0.6189], ["P", "2a", 0.4289, 0.2966, 0.875], ["P", "2a", 0.4807, 0.4551, 0.2356], ["P", "2a", 0.7175, 0.1271, 0.5475], ["P", "2a", 0.8783, 0.4152, 0.2754], ["O", "2a", 0.1825, 0.1997, 0.5532], ["O", "2a", 0.2121, 0.2985, 0.8097], ["O", "2a", 0.3086, 0.4813, 0.6211], ["O", "2a", 0.39, 0.0207, 0.1457], ["O", "2a", 0.4788, 0.2967, 0.2643], ["O", "2a", 0.4997, 0.1813, 0.5261], ["O", "2a", 0.5051, 0.2175, 0.7663], ["O", "2a", 0.5127, 0.4567, 0.8789], ["O", "2a", 0.5252, 0.2309, 0.0158], ["O", "2a", 0.6677, 0.4937, 0.2055], ["O", "2a", 0.7014, 0.0652, 0.4065], ["O", "2a", 0.7675, 0.0117, 0.6615], ["O", "2a", 0.8429, 0.2591, 0.5956], ["O", "2a", 0.848, 0.2539, 0.256], ["O", "2a", 0.9558, 0.461, 0.4285], ["O", "2a", 0.9913, 0.4677, 0.1909]], "relaxed_in": "r²SCAN", "before_relaxation": {"source": "a measured one from the Crystallography Open Database", "space_group": "Pc", "cell": {"a": 7.462, "b": 9.241, "c": 10.217, "beta": 112.35}, "sites": [["Cs", "2a", 0, 0.1965, 0], ["Ga", "2a", 0.0666, 0.3693, 0.6086], ["Ga", "2a", 0.6251, 0.1385, 0.2165], ["P", "2a", 0.3825, 0.1395, 0.6192], ["P", "2a", 0.4289, 0.2968, 0.8753], ["P", "2a", 0.4813, 0.455, 0.2361], ["P", "2a", 0.7176, 0.1274, 0.5482], ["P", "2a", 0.8781, 0.4149, 0.2745], ["O", "2a", 0.1828, 0.1988, 0.5521], ["O", "2a", 0.2115, 0.2986, 0.8097], ["O", "2a", 0.3097, 0.481, 0.621], ["O", "2a", 0.3885, 0.0208, 0.1452], ["O", "2a", 0.4794, 0.2973, 0.2643], ["O", "2a", 0.499, 0.1811, 0.5251], ["O", "2a", 0.5052, 0.2173, 0.7663], ["O", "2a", 0.5136, 0.4558, 0.8799], ["O", "2a", 0.5248, 0.2308, 0.0158], ["O", "2a", 0.6664, 0.4933, 0.2046], ["O", "2a", 0.7025, 0.066, 0.408], ["O", "2a", 0.7672, 0.0125, 0.6622], ["O", "2a", 0.8424, 0.2593, 0.5952], ["O", "2a", 0.8478, 0.2534, 0.255], ["O", "2a", 0.9578, 0.4604, 0.4293], ["O", "2a", 0.9912, 0.4667, 0.1895]]}}, "values": {"formation_energy_eV_per_atom": -2.355, "energy_above_hull_meV_per_atom": 0, "cohesive_energy_eV_per_atom": 5.22, "band_gap_eV": 5.53, "gap_is_direct": true, "least_direct_gap_eV": 5.53, "density_g_per_cm3": 3.47, "volume_Å3_per_atom": 13.64, "magnetic_order": "none", "dimensions_of_bonding": 3, "is_polar": true, "nearest_neighbours_Å": {"P–O": 1.47, "Ga–O": 1.89, "Cs–O": 3.11}, "neighbours": {"Cs": "15 O at 3.11 to 3.91 Å [2 more O at 4.14 to 4.23 Å]", "Ga1 and Ga2": "6 O at 1.89 to 2.08 Å [GaO₆ octahedron, angles 83 to 99°]", "P1, P2, P3, P4 and P5": "4 O at 1.47 to 1.64 Å", "O1, O5 and O9": "1 P at 1.47 to 1.50 Å, 1 Ga at 1.98 to 2.08 Å (P–O–Ga 129 to 172°) and 1 Cs at 3.62 to 3.88 Å", "O2, O4, O11, O14, O15 and O16": "1 P at 1.50 to 1.51 Å, 1 Ga at 1.89 to 2.03 Å (P–O–Ga 122 to 146°) and 1 Cs at 3.11 to 3.25 Å", "O3 and O13": "1 P at 1.49 to 1.50 Å and 1 Ga at 1.92 to 2.04 Å (P–O–Ga 136 to 151°)", "O6, O8 and O10": "2 P at 1.57 to 1.64 Å (122 to 127° apart)", "O7": "2 P at 1.61 Å (129° apart) and 1 Cs at 3.57 Å", "O12": "1 P at 1.52 Å, 1 Ga at 1.96 Å (P–O–Ga 136°) and 2 Cs at 3.40 and 3.68 Å"}, "shortest_distances_of_other_pairs_Å": {"Cs–P": 3.8}, "lowest_mixture_of_other_formulas": [{"formula": "GaP3O9", "space_group": "Cc", "share_of_atoms": 0.542, "formation_energy_eV_per_atom": -2.287, "structure_is_from": "the Materials Project"}, {"formula": "CsGaP2O7", "space_group": "P2_1/c", "share_of_atoms": 0.458, "formation_energy_eV_per_atom": -2.4, "structure_is_by_analogy": true}], "energy_above_that_mixture_meV_per_atom": -16}, "measured": ["Measured at an unlisted temperature: a = 7.462 Å, b = 9.241 Å, c = 10.217 Å and β = 112.35° (Lesage et al., Solid State Sciences 6, 697, 2004; COD 1534527). The relaxed volume is 0.5% larger. In the measured cell, the relaxed fractional coordinates put every atom within 0.03 Å of its measured place.", "Measured: volume 13.57 Å³/atom (diffraction)."], "notes_on_the_results": {"notes": ["Through its 6 O, each Ga shares corners with 6 P. Through their 4 O, P1 to P3 each share corners with 2 Ga and 2 P (P–O–P 122 to 129°). Through their 4 O, P4 and P5 each share corners with 3 Ga and 1 P (P–O–P 126 to 127°). That count leaves out Cs.", "The relaxed crystal is itself among the listed phases, one from the Materials Project, and the Materials Project or the COD lists a sample in its space group.", "No moments survive from a start with parallel spins.", "The band gap is direct, at Γ."]}, "run_times": {"relaxation_and_ground_state": ["The learned potential PET-MAD, first guess at the structure, which DFT may not use (48 atoms): 21 s on 4 vCPUs (AMD EPYC).", "r²SCAN single point, 2 runs (48 atoms): 28 s (20 k-points, spin-polarised) and 29 s (60 k-points) on 16 vCPUs (AMD EPYC).", "r²SCAN relaxation (48 atoms, 20 k-points, 5 steps): 31 s on 16 vCPUs (AMD EPYC).", "r²SCAN single point with band energies, 2 runs (48 atoms, 20 k-points): 21 s (bands at 5 k-points) and 65 s (bands at 68 k-points) on 16 vCPUs (AMD EPYC).", "Together these used 48 vCPU-minutes."]}}